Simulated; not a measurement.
{"formula": "AgTaO(SeO3)2", "space_group": "Cmcm", "property": "refractive index and optical absorption", "method": {"name": "r²SCAN+rVV10 by independent particles, moved to HSE06's gap, without excitons, local fields, phonons or spin–orbit coupling", "program": "dft", "known_error": "In our tests on 54 crystals with direct gaps over 1.2 eV, it missed the refractive index measured below the gap by 3% on average, while Abbe numbers were about a quarter too high, and absorption near the edge was often only half the measured."}, "notes": ["Local fields would lower the index and the absorption most for light polarised perpendicular to its layers. In our tests on four layered semiconductors, that index less the one within the layers was 0.2 to 0.6 too high, so a large birefringence may be half the real one, and a small one many times too small or of the wrong sign.", "The onsets share the error of HSE06's gap. In our tests on 25 oxides of early transition metals to which it gave 2 to 4 eV, HSE06 missed the measured gap, mostly an edge of absorption, by 0.4 eV on average, and was usually too wide.", "Coordinates of k are in the reciprocal axes of the conventional cell.", "The remaining notes are on the crystal's structure and ground state.", "r²SCAN+rVV10 puts Cu's and Ag's filled d levels too high, so such a compound's gap is typically 0.8 to 1.5 eV too narrow, and can close.", "With spin–orbit coupling a gap in r²SCAN+rVV10 is usually too narrow, so it needn't be nearer the real one than the gap without."], "caution": "Some of these results are doubtful; see the notes after them.", "structure": {"cell": {"a": 10.675, "b": 7.766, "c": 7.28}, "sites": [["Ag", "4a", 0, 0, 0], ["Ta", "4b", 0, 0.5, 0], ["Se", "8g", 0.2128, 0.2368, 0.25], ["O", "4c", 0, 0.5838, 0.25], ["O", "8g", 0.1469, 0.0425, 0.25], ["O", "16h", 0.1317, 0.3291, 0.0656]], "relaxed_in": "r²SCAN+rVV10", "starting_structure": "a measured one from the Crystallography Open Database"}, "values": {"refractive_index_at_long_wavelengths": 2.05, "electronic_permittivity": 4.22, "refractive_index_at_589_nm": 2.11, "refractive_index_at_589_nm_by_polarisation": {"along a": 1.97, "along b": 2.15, "along c": 2.19}, "birefringence_at_long_wavelengths": 0.195, "birefringence_at_589_nm": 0.214, "abbe_number": 28, "onset_of_direct_absorption_at_1_per_μm_eV": 3.75, "onset_above_band_gap_eV": 0.05, "onset_of_direct_absorption_at_10_per_μm_eV": 5.08, "direct_absorption_at_589_nm_per_μm": 0, "efficiency_of_an_ideal_solar_cell_0.5_μm_thick_by_direct_absorption_percent": 0.4}, "ground_state": {"method": "r²SCAN+rVV10", "program": "dft", "energy_above_hull_meV_per_atom": 0, "magnetic_order": "none"}, "notes_on_the_results": {"notes": ["Every transition is moved up by 1.18 eV, which makes the least direct gap 3.70 eV, as in HSE06. That is also its band gap.", "The transition across r²SCAN+rVV10's least direct gap, at the zone-boundary point k = (0.5, 0.5, 0), is weak: its Kane energy 2|p|²/m is 0.09 eV, as a mean over polarisations (0.03 along a, 0.23 along b and 0.00 along c). The first transition at that point whose mean Kane energy is 1 eV or more lies 1.87 eV higher.", "Some polarisation reaches 1 per μm at 3.71 eV, and each has done so by 4.03 eV. But they don't all reach it at once until 4.54 eV. By axis, it is first reached at 4.02 eV along a, 3.71 eV along b and 3.82 eV along c.", "Up to 11 eV, the mean ε₂, smoothed, has a peak of 7.1 at 6.6 eV.", "Spin–orbit coupling, which is left out, narrows the least direct gap by 0.08 eV, and may move the onsets by as much."]}, "run_times": {"this_property": ["HSE06 single point (22 atoms, 48 k-points): 31 s on 16 vCPUs (AMD EPYC).", "r²SCAN+rVV10 single point with independent-particle optics, 2 runs (22 atoms, 60 k-points): 35 s (1 k-point for the optics, 45 empty bands) and 10 min (76 empty bands) on 4 vCPUs (AMD EPYC).", "Together these used 52 vCPU-minutes."]}}